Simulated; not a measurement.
{"formula": "LaCoZn2Ga", "space_group": "P4/mmm", "property": "Bader charges", "method": {"name": "r²SCAN, with Bader's analysis of the density", "program": "our DFT code", "known_error": "In our tests on over 100 crystals, our DFT code's and VASP's mean charges of an element differed by 0.01 e in the median, and by about 0.3 e at most, in perchlorates, where our DFT code's match a calculation with all the electrons."}, "notes": ["A Bader charge is not an oxidation state: in a salt it's usually smaller, and in an alloy it also counts how the atoms share the space.", "Our own script averages the atoms' charges, and gives any maximum of the density on a bond between two like atoms of a non-metal or metalloid to those atoms.", "Electrons between the atoms, as in an electride, count as an atom's unless the density has a maximum there.", "The remaining notes are on the crystal's structure and ground state.", "r²SCAN puts the magnetic metals Cr, Fe and Co too low in energy beside many of their compounds, so one that has been made can seem unstable, most of all where that element is among its competing phases.", "r²SCAN can give a metal moments that are too large, or that the real one lacks, and can choose the wrong order."], "values": {"mean_charges_e": {"La": 1.41, "Co": -0.61, "Zn": -0.24, "Ga": -0.32}, "mean_basin_volumes_Å3": {"La": 23.7, "Co": 14.9, "Zn": 18.5, "Ga": 20.4}}, "structure": {"cell": {"a": 4.606, "c": 4.52}, "sites": [["La", "1a", 0, 0, 0], ["Co", "1d", 0.5, 0.5, 0.5], ["Zn", "2e", 0, 0.5, 0.5], ["Ga", "1c", 0.5, 0.5, 0]], "relaxed_in": "r²SCAN", "starting_structure": "a calculated one from the Alexandria database"}, "ground_state": {"method": "r²SCAN", "program": "our DFT code", "energy_above_hull_meV_per_atom": 131, "magnetic_order": "ferromagnetic"}, "run_times": {"this_property": ["Our DFT code, r²SCAN single point with Bader charges (5 atoms, 896 k-points, spin-polarised): 53 s on 4 vCPUs (AMD EPYC)."]}}